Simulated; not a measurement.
{"formula": "C7H14Br2O3", "space_group": "Pmn2_1", "property": "band gap", "method": {"name": "HSE06, without phonons or spin–orbit coupling, but for the values that name the coupling", "program": "dft", "known_error": "In our tests on crystals of molecules or rare-gas atoms, HSE06's gap was 2 to 4.6 eV narrower than our G₀W₀'s and 3.8 narrower than one measured band gap, though 0.3 above one edge of absorption."}, "notes": ["HSE06's band edges were sought on its k-mesh, at points where the ground state's bands lie at or near their edges, and where its own levels pointed to a narrower gap. So a place that symmetry doesn't fix is usually taken from those bands, and is only rough.", "Coordinates of k are in the reciprocal axes of the conventional cell."], "values": {"band_gap_eV": 5.68, "gap_type": "indirect", "valence_top_at": "zone-boundary point k = (0.5, 0.5, 0.5)", "conduction_bottom_at": "near k = (0, 0, 0.21)", "least_direct_gap_eV": 5.98, "least_direct_gap_at": "near k = (0, 0.5, 0.17)", "band_gap_with_spin_orbit_eV": 5.69}, "structure": {"cell": {"a": 11.756, "b": 10.492, "c": 4.285}, "sites": [["C", "2a", 0, 0.0495, 0], ["C", "2a", 0, 0.5922, 0.3456], ["C", "2a", 0, 0.7276, 0.2339], ["C", "4b", 0.099, 0.4016, 0.3442], ["C", "4b", 0.2036, 0.3351, 0.2291], ["H", "2a", 0, -0.0192, 0.1881], ["H", "2a", 0, 0.1478, 0.0791], ["H", "2a", 0, 0.5859, 0.6026], ["H", "2a", 0, 0.7312, -0.0206], ["H", "4b", 0.0757, 0.7762, 0.3211], ["H", "4b", 0.0946, 0.4042, 0.601], ["H", "4b", 0.2066, 0.3354, -0.0253], ["H", "4b", 0.2041, 0.2368, 0.3123], ["H", "4b", 0.2213, 0.6162, 0.8193], ["O", "2a", 0, 0.3378, 0.234], ["O", "4b", 0.0984, 0.5291, 0.2339], ["Br", "4b", 0.1369, 0.0218, 0.7568]], "relaxed_in": "r²SCAN+rVV10", "starting_structure": "a measured one from the Crystallography Open Database"}, "ground_state": {"method": "r²SCAN+rVV10", "program": "dft", "energy_above_hull_meV_per_atom": 183, "band_gap_eV": 4.4, "magnetic_order": "none"}, "notes_on_the_results": {"notes": ["The gap with spin–orbit coupling is HSE06's, plus the 0.01 eV that the coupling adds to the gap in r²SCAN on this structure.", "The remaining notes are on the crystal's structure and ground state.", "Its volume ends 8% smaller than in the measured structure from which it began. The calculation leaves out thermal and zero-point expansion."]}, "run_times": {"this_property": ["HSE06 single point with band energies (52 atoms, 12 k-points, bands at 9 k-points): 39 s on 16 vCPUs (AMD EPYC).", "r²SCAN single point (52 atoms, 20 k-points): 16 s on 4 vCPUs (AMD EPYC).", "r²SCAN single point (52 atoms, 84 k-points): 24 s on 16 vCPUs (AMD EPYC).", "r²SCAN single point with band energies, 2 runs (52 atoms, 20 k-points): 24 s (bands at 48 k-points) and 28 s (bands at 57 k-points) on 16 vCPUs (AMD EPYC).", "r²SCAN+SOC single point with band energies (52 atoms, 20 k-points, with a search for the band edges over many further k-points): 1.7 min on 16 vCPUs (AMD EPYC).", "Together these used 59 vCPU-minutes.", "Of these, the runs added for a study of the band edges with spin–orbit coupling (methods run: r²SCAN, r²SCAN+SOC) used 49 vCPU-minutes.", "A calculation may also rest on runs that weren't added for it."]}}